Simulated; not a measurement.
{"formula": "ScPt3", "space_group": "Pm-3m", "property": "electric field gradients and quadrupole couplings", "method": {"name": "r²SCAN", "program": "dft", "known_error": "In our tests on 74 crystals, 83 quadrupole couplings of various elements lay typically 10% from the measured ones, and within 25% four times in five, though small ones can be far off."}, "notes": ["The gradients are for atoms at rest. Vzz is the tensor's principal value of largest size.", "Spin–orbit coupling is left out, which can move the gradients at and beside Pt. In our tests it moved some heavy elements' by next to nothing, and Bi's in Bi₂Se₃ by over half."], "structure": {"cell": {"a": 3.978}, "sites": [["Sc", "1a", 0, 0, 0], ["Pt", "3c", 0, 0.5, 0.5]], "relaxed_in": "r²SCAN", "starting_structure": "a measured one from the Crystallography Open Database"}, "values": {"sites": {"Sc": {"Vzz_1e21_V_per_m2": 0.0}, "Pt": {"Vzz_1e21_V_per_m2": null}}}, "ground_state": {"method": "r²SCAN", "program": "dft", "energy_above_hull_meV_per_atom": 0, "magnetic_order": "none"}, "notes_on_the_results": {"notes": ["In 10²¹ V/m², Vzz comes out as −6.46 (asymmetry 0.00) at Pt. That isn't given as a value, since it's what is left of large parts that cancel, on which our codes have disagreed."]}, "run_times": {"this_property": ["r²SCAN single point with electric field gradients, 2 runs (4 atoms): 6 s (6,912 k-points) and 15 s (16,384 k-points) on 4 vCPUs (AMD EPYC)."]}}